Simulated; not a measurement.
{"formula": "Mo2C", "space_group": "P-3m1", "property": "orbital make-up of the electronic states", "method": {"name": "r²SCAN, with Löwdin's projections of the states", "program": "our DFT code", "known_error": "In our tests on 61 crystals, our DFT code and VASP agreed within 0.05 eV on a centre and 1 point on a share nine times in ten, but another choice of orbitals often changes a share by 10 to 60% of itself, and typically moves a centre by 0.1 eV, or by 0.3 for an early metal's d and 0.7 for a metal's p."}, "notes": ["Our DFT code projects the states on free atoms' orbitals, made orthogonal by Löwdin's method, and our own script averages over energy, so counts and shares are approximate.", "A shell's centre is the mean energy of the middle 80% of its filled states, over all its element's atoms, and its marks are the means around their 10% and 90% points. Its count includes its share of the bonds, so a formally empty shell has one too.", "Energies are from the Fermi level, and states are counted down to −17 eV. A shell may have gaps between its marks, so its centre is a mean and needn't be a level. Weight in a distant band can pull a mark far out, and the centre too.", "Densities of states are of both spins, and are converged to about 5%, except beside narrow peaks and in dips. Those at the Fermi level are averaged over about 0.1 eV, so beside a steep edge they take in its tail.", "The rest of the states lies in shells that aren't named, such as most elements' outer s, or in no orbital, as between the atoms. Most metals' empty p shells aren't projected on, so their neighbours' counts and shares take in part of that weight."], "values": {"filled_shells": {"Mo 4d": {"electrons_per_atom": 5.1, "centre_eV": -3.57, "lower_mark_eV": -7.7, "upper_mark_eV": -0.9}, "C 2p": {"electrons_per_atom": 3.1, "centre_eV": -5.9, "lower_mark_eV": -7.2, "upper_mark_eV": -3.6}}, "states_at_the_fermi_level_per_eV_per_atom": 0.45, "mean_states_per_eV_per_atom_in_ranges_from_the_fermi_level": {"−1.5 to 0 eV": 0.42, "−0.3 to 0 eV": 0.43, "0 to 0.3 eV": 0.55, "0 to 1.5 eV": 0.83}, "shares_at_the_fermi_level_percent": {"Mo 4d": 93, "C 2p": 5, "the rest": 2}, "states_at_the_fermi_level_per_eV_per_atom_of_its_element": {"Mo 4d": 0.63, "C 2p": 0.061}}, "structure": {"cell": {"a": 3.052, "c": 4.645}, "sites": [["Mo", "2d", "1/3", "2/3", 0.2505], ["C", "1a", 0, 0, 0]], "relaxed_in": "r²SCAN", "starting_structure": "a calculated one from the Materials Project"}, "ground_state": {"method": "r²SCAN", "program": "our DFT code", "energy_above_hull_meV_per_atom": 66, "magnetic_order": "none"}, "notes_on_the_results": {"notes": ["Within 1.5 eV of the Fermi level the density of states, per eV and atom and averaged over about 0.1 eV, is highest (1.31) at +1.45 eV. Within 1.5 eV of the Fermi level it is lowest (0.38) at −1.15 eV.", "The remaining notes are on the crystal's structure and ground state.", "The crystal lies 66 meV per atom above another structure of this formula, one from the Materials Project in space group Pbcn."]}, "run_times": {"this_property": ["Our DFT code, r²SCAN single point with density of states (3 atoms, 1,352 k-points, 8,750-point k-mesh for the density of states): 16 s on 4 vCPUs (AMD EPYC)."]}}